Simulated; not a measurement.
{"formula": "Sr2YCo2GaO7", "space_group": "Ima2", "property": "altermagnetism and spin splitting", "method": {"name": "r²SCAN+U (U = 2.3 eV on Co)", "program": "dft", "known_error": "Its classing of a given order agreed with a second analysis for all 137 antiferromagnets in our tests, so it is as sure as the calculated order and structure."}, "notes": ["The remaining notes are on the crystal's structure and ground state.", "In our tests on oxides, the gap in r²SCAN with a U missed measured ones by 0.5 eV on average, and was about as often too wide as too narrow.", "r²SCAN+U can choose the wrong magnetic order, or give one to a crystal that really has none."], "structure": {"cell": {"a": 22.26, "b": 5.66, "c": 5.504}, "sites": [["Sr", "8c", 0.1513, 0.0262, 0], ["Y", "4a", 0, 0, 0.0134], ["Co", "8c", 0.0794, 0.5063, 0.0115], ["Ga", "4b", 0.25, 0.5743, 0.9738], ["O", "4b", 0.25, 0.6326, 0.6359], ["O", "8c", 0.0643, 0.2225, 0.2409], ["O", "8c", 0.0668, 0.7205, 0.2929], ["O", "8c", 0.1765, 0.0533, 0.5401]], "relaxed_in": "r²SCAN+U (U = 2.3 eV on Co)", "starting_structure": "a calculated one from the Materials Project"}, "values": {"is_altermagnet": false, "largest_spin_moment_within_a_sphere_μB": 2.47, "best_other_order_less_best_altermagnet_meV_per_magnetic_atom": -1.0}, "ground_state": {"method": "r²SCAN+U", "program": "dft", "energy_above_hull_meV_per_atom": 27, "magnetic_order": "antiferromagnetic"}, "notes_on_the_results": {"notes": ["In the calculated order, spins are opposed in all of the Co–Co pairs at 3.53 Å and in all at 3.90 Å. The real crystal's pattern can be another.", "It isn't an altermagnet, since a translation takes one spin's atoms to the other's, which makes the two spins' bands the same at every k-point. Of the orders that were searched, the best altermagnet lies 1 meV per Co higher. That compares the best order of each sort on the structure and k-points of the search's rougher runs, and so leaves out what each gains by relaxing. The two oppose about the same shares of the near pairs of spins, so a list of orders by those shares may show them as one.", "The remaining notes are on the crystal's structure and ground state.", "The crystal's relaxation began in space group P1 with 26 atoms in the primitive cell, and ended within 0.03 Å of the higher symmetry of space group Ima2."]}}